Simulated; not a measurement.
{"formula": "Fe4Al13", "space_group": "C2/m", "property": "sound speeds, the Debye temperature, and rough estimates of the thermal conductivity", "method": {"name": "Christoffel's equation for sound, starting from the crystal as relaxed in PBE", "program": "dft", "run_in": "PBE", "by_quantity": ["Debye temperature, longitudinal speed of sound, transverse speed of sound: PBE, from the elastic constants"], "in_general": "The elastic constants, from strained cells in the ground state's own method, give the speeds and the Debye temperature. Cahill's model gives the conductivity of a glass, and Slack's formula a rough one for the crystal, with no scattering calculated and the anharmonicity guessed from Poisson's ratio. In our test on 51 measured crystals, with r²SCAN's elastic constants, Slack's was typically off by a factor of 2.6, either way. The ground state's own program gives the stresses. Our own scripts fit the elastic constants to them, and apply the published formulas."}, "caution": "Some of these results are doubtful; see the notes after them.", "values": {"longitudinal_sound_speed_of_a_polycrystal_in_km/s": 7.58, "shear_sound_speed_of_a_polycrystal_in_km/s": 4.42, "Debye_mean_of_the_sound_speeds_in_km/s": 4.89, "highest_sound_speed_in_any_direction_in_km/s": 8.01, "lowest_sound_speed_in_any_direction_in_km/s": 4.02, "acoustic_impedance_of_a_polycrystal_in_MRayl": 29.5, "Debye_temperature_from_the_elastic_constants_in_K": 598, "least_lattice_thermal_conductivity_at_300_K_by_Cahill's_model_in_W/(m_K)": 1.23, "lattice_thermal_conductivity_at_300_K_by_Slack's_formula_in_W/(m_K)": null}, "structure": {"cell": {"a": 15.431, "b": 8.03, "c": 12.429, "beta": 107.69}, "sites": [["Fe", "4i", 0.0978, 0, 0.5146], ["Fe", "4i", 0.0985, 0, 0.8764], ["Fe", "4i", 0.4092, 0, 0.512], ["Fe", "4i", 0.4147, 0, 0.1172], ["Fe", "8j", 0.1802, 0.2935, 0.2222], ["Al", "2a", 0, 0, 0], ["Al", "4h", 0, 0.2498, 0.5], ["Al", "4i", 0.0211, 0, 0.6701], ["Al", "4i", 0.1767, 0, 0.2189], ["Al", "4i", 0.1951, 0, 0.7274], ["Al", "4i", 0.2591, 0, 0.5385], ["Al", "4i", 0.2628, 0, 0.9648], ["Al", "4i", 0.4128, 0, 0.7117], ["Al", "4i", 0.4263, 0, 0.9198], ["Al", "4i", 0.4348, 0, 0.3268], ["Al", "8j", 0.0077, 0.2334, 0.1699], ["Al", "8j", 0.132, 0.212, 0.3904], ["Al", "8j", 0.1369, 0.2188, 0.0219], ["Al", "8j", 0.1782, 0.2805, 0.8345], ["Al", "8j", 0.1854, 0.2823, 0.6107]], "relaxed_in": "PBE", "starting_structure": "a calculated one from the Materials Project"}, "notes_on_the_results": {"notes": ["Sound, from the elastic constants by the DFT code's PBE: in a polycrystal 7.58 km/s lengthwise and 4.42 in shear, from a bulk modulus of 123 GPa, a shear modulus of 76.0 GPa and a density of 3.90 g/cm³. Its acoustic impedance is 29.5 MRayl.", "The three waves' speeds in km/s are 7.80, 4.41 and 4.40 along a; 7.58, 4.41 and 4.02 along b; 8.00, 4.41 and 4.06 along c. Over all directions they range from 4.02 to 8.01.", "Debye temperature: 598 K, from a mean speed of 4.89 km/s, which is over the single crystal's directions and weights the slowest waves most.", "Cahill's model gives 1.23 W/(m K) at 300 K for the conductivity that its lattice would have as a glass, which is roughly the least that it could have.", "In PBE it is a metal, whose electrons carry and scatter heat, so Slack's estimate is left out.", "A strain moves atoms by up to 0.08 Å, so a constant may depend on the strain's size."]}, "run_times": {"this_calculation": ["PBE relaxation in a fixed cell for the elastic constants, 9 runs (51 atoms, 245 k-points): from 3.2 min (5 steps) to 9.4 min (7 steps) on 16 vCPUs, summing to 54 min.", "PBE single point for the elastic constants (51 atoms, 245 k-points): 48 s on 16 vCPUs (AMD EPYC).", "Together these used 15 vCPU-hours."]}}